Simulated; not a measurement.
{"formula": "Fr2RbInF6", "space_group": "Fm-3m", "property": "band gap under pressure", "method": {"name": "r²SCAN, from cells of slightly less and more volume with the shape and atoms relaxed, at 0 K", "program": "dft", "known_error": "In our tests of r²SCAN on nine mostly stiff crystals without moments, the gap's dE/d ln V was on average 1.0 eV from the measured one and its dE/dP 7 meV per GPa, though a soft crystal's error per GPa can be many times that."}, "notes": ["The slopes leave out spin–orbit coupling, which can change them.", "The remaining notes are on the crystal's structure and ground state.", "Nearly all the compounds of Fr from which the hull is built are copies of like elements' compounds, so a missing competing phase is likelier than usual.", "The gap of a halide in r²SCAN is typically 25 to 35% too narrow, by our tests."], "values": {"gap_slope_with_pressure_meV_per_GPa": 80.3, "gap_slope_with_log_volume_eV": -2.8, "least_direct_gap_slope_with_log_volume_eV": -4.85, "hydrostatic_bulk_modulus_GPa": 34.8}, "structure": {"cell": {"a": 9.529}, "sites": [["Fr", "8c", 0.25, 0.25, 0.25], ["Rb", "4a", 0, 0, 0], ["In", "4b", 0.5, 0.5, 0.5], ["F", "24e", 0.2815, 0, 0]], "relaxed_in": "r²SCAN", "starting_structure": "a guess, made by putting other elements into another crystal's structure, with its cell estimated from like compounds, by learned potentials and a fit to DFT's volumes"}, "ground_state": {"method": "r²SCAN", "program": "dft", "energy_above_hull_meV_per_atom": 0, "band_gap_eV": 6.13, "band_gap_with_spin_orbit_eV": 6.11, "magnetic_order": "none"}, "notes_on_the_results": {"notes": ["With 2% less and more volume (steps of 0.02 in ln V), and the shape and atoms relaxed, the pressure changes by +0.74 and −0.65 GPa, which is a bulk modulus of 34.8 GPa.", "The r²SCAN gap changes by +56 meV when squeezed and by −56 meV when stretched, so dE/d ln V is −2.80 eV and dE/dP is 80.3 meV per GPa.", "The least direct gap changes by +99 meV when squeezed and by −95 meV when stretched, so its dE/d ln V is −4.85 eV and its dE/dP is 139.2 meV per GPa."]}, "run_times": {"this_property": ["r²SCAN relaxation in a fixed cell, 3 runs (10 atoms, 6×6×6 k-mesh): from 30 s (2 steps) to 39 s (3 steps) on 4 vCPUs (Intel Xeon), summing to 1.8 min.", "r²SCAN single point with band energies, 3 runs (10 atoms, 4×4×4 k-mesh, bands at 23 k-points): 13 to 14 s each on 4 vCPUs (Intel Xeon), summing to 41 s.", "Together these used 9.7 vCPU-minutes."]}}